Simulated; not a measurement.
{"formula": "HgIn2Te4", "space_group": "I-4", "property": "an insulator's quasiparticle gap, as photoemission measures it", "method": {"name": "G₀W₀, starting from the crystal as relaxed in r²SCAN+rVV10", "program": "dft", "settings": {"start": "HSE06"}, "as_run": ["G₀W₀ from HSE06, by the DFT code, on the structure that r²SCAN+rVV10 relaxed in the DFT code, with the screening's full dependence on frequency and without spin–orbit coupling or phonons."], "by_quantity": ["band gap, least direct gap: G₀W₀ from HSE06"], "in_general": "One step of many-body perturbation theory corrects a starting functional's band edges for screened exchange and correlation. Excitons, phonons and spin–orbit coupling, which usually lower absorption edges, are left out. Started from r²SCAN it averaged 0.1 eV above 24 simple solids' measured gaps, and started from HSE06 0.3, scattering by 0.2. From r²SCAN, shallow filled d levels left gaps too narrow, by 1.4 eV in CuCl and 0.5 in ZnO, probably partly because our basis is incomplete. The DFT code calculates the quasiparticle levels. Our own scripts extrapolate them in plane waves and k-points, interpolate the corrections onto the crystal's denser bands, and for heavy atoms may estimate spin–orbit coupling from its effect in r²SCAN.", "caveats": ["Two orderings of Hg and In have been reported. This is the one in I-4, and the one in I-42m is calculated apart."]}, "notes": ["G₀W₀ from HSE06, by the DFT code, on the structure that r²SCAN+rVV10 relaxed in the DFT code, with the screening's full dependence on frequency and without spin–orbit coupling or phonons."], "values": {"band_gap_by_G₀W₀_from_HSE06_in_eV": 1.57, "least_direct_gap_by_G₀W₀_from_HSE06_in_eV": 1.57, "excess_of_the_least_direct_gap_over_the_band_gap_by_G₀W₀_from_HSE06_in_eV": 0}, "structure": {"cell": {"a": 6.284, "c": 12.457}, "sites": [["Hg", "2a", 0, 0, 0], ["In", "2b", 0, 0, 0.5], ["In", "2c", 0, 0.5, 0.25], ["Te", "8g", 0.2221, 0.2732, 0.6383]], "relaxed_in": "r²SCAN+rVV10", "starting_structure": "a measured one from the Crystallography Open Database"}, "notes_on_the_results": {"notes": ["Band gap by G₀W₀: 1.57 eV, direct, at Γ.", "In HSE06, G₀W₀'s two edge states lie 1.30 eV apart. With bare exact exchange in place of HSE06's exchange and correlation they would lie 5.8 eV apart, so screening takes back 4.2 eV. The quasiparticles' weights Z are 0.78 at the top and 0.80 at the bottom.", "Convergence: 64 k-points, with the screening and the empty bands cut off at 100 eV, give an unconverged 1.54 eV. Extrapolating the mesh, from 32 and 64 points, changes that by +0.01 eV. Extrapolating the basis, by runs with harder PAW files and cutoffs of up to 260 eV on a coarser mesh, from r²SCAN, and by a remainder that is fitted to higher cutoffs in small cells, changes it by +0.02 eV. The numerical error is about ±0.05 eV, mostly from the basis.", "Spin–orbit coupling narrows r²SCAN's gap by 0.27 eV."], "on_the_method": {"caveats": ["The numerical error is about ±0.05 eV, mostly from the basis."], "uncertainty_of_the_calculation": {"band gap": "0.05 eV"}}}, "run_times": {"this_calculation": ["G₀W₀@HSE06 quasiparticle energies with their ground state (7 atoms, 32 k-points, 614 bands, 100 eV screening cutoff): 40 s on 16 vCPUs (AMD EPYC).", "G₀W₀@HSE06 quasiparticle energies with their ground state (7 atoms, 4×4×4 k-mesh, 614 bands, 100 eV screening cutoff): 1.7 min on 60 vCPUs (AMD EPYC).", "G₀W₀@r²SCAN quasiparticle energies with their ground state, 3 runs (7 atoms, 4 k-points): from 22 s (614 bands, 100 eV screening cutoff) to 69 s (1,247 bands, 165 eV screening cutoff) on 4 vCPUs (AMD EPYC), summing to 2.1 min.", "G₀W₀@r²SCAN quasiparticle energies with their ground state (7 atoms, 4 k-points, 2,405 bands, 260 eV screening cutoff): 35 s on 16 vCPUs (AMD EPYC).", "r²SCAN+rVV10 single point with band energies (7 atoms, 5×5×5 k-mesh, bands at 9 k-points): 22 s on 4 vCPUs (AMD EPYC).", "r²SCAN single point, 2 runs (7 atoms): 13 s (36 k-points) and 23 s (144 k-points) on 4 vCPUs (AMD EPYC).", "r²SCAN single point with band energies, 2 runs (7 atoms, 5×5×5 k-mesh): 10 s (bands at 3 k-points) and 47 s (bands at 80 k-points) on 4 vCPUs (AMD EPYC).", "r²SCAN+SOC single point with band energies (7 atoms, 75 k-points, with a search for the band edges over many further k-points): 21 s on 16 vCPUs (AMD EPYC).", "Together these used 2.4 vCPU-hours."]}}